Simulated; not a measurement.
{"formula": "TiCoAl", "space_group": "P6_3/mmc", "property": "plasma frequency and Fermi velocity", "method": {"name": "r²SCAN", "program": "The DFT code and BoltzTraP2 26.3.1", "known_error": "In our tests on 28 metals, its plasma frequencies missed the measured ones by 13% in the median and were mostly too high, most of all in the magnets Fe and FeSn, at 1.7 and 2.6 times the measured."}, "notes": ["BoltzTraP2 interpolated the bands from 4433 irreducible k-points. The sums over the Fermi surface are at 300 K, without spin–orbit coupling. The plasma frequency is Drude's, unscreened. All electrons are taken to have one mean free path λ, which isn't calculated. Correlations that make electrons heavier are left out.", "These are the figures of the magnetic order that is given, and can change much with that order.", "The remaining notes are on the crystal's structure and ground state.", "r²SCAN puts the magnetic metals Cr, Fe and Co too low in energy beside many of their compounds, so one that has been made can seem unstable, most of all where that element is among its competing phases.", "r²SCAN can give a metal moments that are too large, or that the real one lacks, and can choose the wrong order."], "caution": "Some of these results are doubtful; see the notes after them.", "structure": {"cell": {"a": 4.206, "c": 10.762}, "sites": [["Ti", "4f", "1/3", "2/3", 0.103], ["Co", "4f", "1/3", "2/3", 0.6385], ["Al", "2a", 0, 0, 0], ["Al", "2b", 0, 0, 0.25]], "relaxed_in": "r²SCAN", "starting_structure": "a calculated one from the Alexandria database"}, "values": {"plasma_frequency_eV": 1.35, "rms_fermi_velocity_1e5_m_per_s": 2.95, "resistivity_times_mean_free_path_1e-16_ohm_m2": 80.6, "lowest_plasma_frequency_eV": 1.24, "highest_plasma_frequency_eV": 1.55, "resistivity_times_mean_free_path_along_best_axis_1e-16_ohm_m2": 63.3, "resistivity_times_mean_free_path_along_worst_axis_1e-16_ohm_m2": 93.4}, "ground_state": {"method": "r²SCAN", "program": "dft", "energy_above_hull_meV_per_atom": 77, "magnetic_order": "antiferromagnetic"}, "notes_on_the_results": {"notes": ["The plasma frequency is 1.24 eV in the ab plane and 1.55 along c, with a root mean square of 1.35. On their own k-mesh, these sums have 0.11 states per eV and atom at the Fermi level.", "The resistivity times λ is 93.4 × 10⁻¹⁶ Ω m² in the ab plane and 63.3 along c, with a harmonic mean of 80.6.", "In this method it has few carriers, whose number rests on a slight overlap of the bands, so these figures are only rough."]}, "run_times": {"this_property": ["r²SCAN single point with band energies, 19 runs (12 atoms, 720 k-points, spin-polarised): from 21 s (bands at 48 k-points) to 57 s (bands at 672 k-points) on 16 vCPUs (AMD EPYC), summing to 13 min.", "BoltzTraP2, band interpolation and Boltzmann transport, 5 runs (12 atoms, 8 bands): from 4 s (48 irreducible k-points) to 27 s (1,584 irreducible k-points) on 4 vCPUs (AMD EPYC), summing to 48 s.", "BoltzTraP2, band interpolation and Boltzmann transport (12 atoms, 8 bands, 4,433 irreducible k-points): 2.4 min on 32 vCPUs (AMD EPYC).", "Together these used 4.7 vCPU-hours."]}}